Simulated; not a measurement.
{"formula": "Cu2CdSiS4", "space_group": "I-42m", "property": "surface energy and band edges", "of": {"face": "(1 0 5)", "terminations": ["Cu, with S at 0.74 Å and Cd at 1.44 Å beneath it as cut", "S, with Cu at 0.34 Å, Si at 0.82 Å, S at 1.08 Å and S at 1.64 Å beneath it as cut"]}, "method": {"name": "r²SCAN on a slab, with HSE06 for the band edges that are marked so", "program": "dft", "known_error": "In our tests on ten faces, ionisation energies were on average 0.4 eV off in HSE06 and 0.8 in r²SCAN, and up to 1.1 and 1.7 too low (MgO), and seven faces' affinities 0.3 and 0.4 eV off on average, and up to 0.9 and 1.2; the surface energy is untested."}, "notes": ["The cut isn't flat, but goes round some atoms.", "The cut breaks 10.1 Cu–S (2.30 Å), 1.3 Cd–S (2.55 Å) and 1.3 Si–S (2.15 Å) bonds per nm², for the two new faces together.", "The slab's two sides differ, so its energy and stress are their means, and any pair of numbers is in the order of the terminations.", "The slab is bare and stoichiometric. A learned potential (PET-OMat) chose its cut and starting positions, from which r²SCAN relaxed it, with its middle held. A reconstruction may have been missed.", "The remaining notes are on the crystal's structure and ground state.", "r²SCAN puts Cu's and Ag's filled d levels too high, so such a compound's gap is typically 0.6 to 1.1 eV too narrow, and can close."], "caution": "Some of these results are doubtful; see the notes after them.", "values": {"mean_surface_energy_J_per_m2": 0.52, "ionisation_energy_eV": [5.21, 5.27], "electron_affinity_eV": [3.81, 3.86], "ionisation_energy_hse06_eV": [5.91, 5.91], "electron_affinity_hse06_eV": [3.59, 3.6], "mean_tensile_surface_stress_averaged_over_directions_N_per_m": 0.1, "outer_atoms_move_out_from_slab_middle_A": [{"Cu": -0.94}, {"S": -0.11}]}, "structure": {"cell": {"a": 5.457, "c": 10.252}, "sites": [["Cu", "4d", 0, 0.5, 0.25], ["Cd", "2a", 0, 0, 0], ["Si", "2b", 0, 0, 0.5], ["S", "8i", 0.2186, 0.2186, 0.3705]], "relaxed_in": "r²SCAN", "starting_structure": "a calculated one from the Alexandria database", "slab": {"atoms": 72, "thickness_A": 17.3, "surface_cell": {"a": 5.46, "b": 14.83, "gamma": 100.6}}}, "ground_state": {"method": "r²SCAN", "program": "dft", "energy_above_hull_meV_per_atom": 0, "magnetic_order": "none"}, "notes_on_the_results": {"notes": ["Relaxing moves Cu atoms by up to 1.0 Å, so the values are of a face that has rearranged, and may no longer end as it was cut."]}, "run_times": {"this_property": ["The learned potential PET-OMat, first guess at the structure, which DFT may not use (8 atoms): 8 s on 4 vCPUs (AMD EPYC).", "The learned potential PET-OMat, screening and relaxations of candidate slabs, 3 runs (at most 128 atoms): from 58 s (1 face) to 4.4 min (13 faces) on 16 vCPUs (AMD EPYC), summing to 7.5 min.", "r²SCAN relaxation in a fixed cell, 6 runs (cell with vacuum): from 14 s (24 atoms, 9 k-points, 5 steps) to 1.9 min (72 atoms, 6 k-points, 7 steps) on 16 vCPUs, summing to 4.1 min.", "r²SCAN single point, 8 runs: from 10 s (8 atoms, 80 k-points) to 35 s (32 atoms, 16 k-points, cell with vacuum) on 4 vCPUs (AMD EPYC), summing to 2.8 min.", "r²SCAN single point, 10 runs: from 13 s (48 atoms, 3 k-points, cell with vacuum) to 4.6 min (96 atoms, 30 k-points, cell with vacuum) on 16 vCPUs (AMD EPYC), summing to 9.7 min.", "r²SCAN single point with band energies, 3 runs (cell with vacuum): from 30 s (32 atoms, 16 k-points, bands at 28 k-points) to 2.6 min (72 atoms, 8 k-points, bands at 22 k-points) on 16 vCPUs (AMD EPYC), summing to 4.0 min.", "r²SCAN single point with band energies, 2 runs (8 atoms, bands at 1 k-point): 7 s (75 k-points) and 8 s (5×5×5 k-mesh) on 4 vCPUs (AMD EPYC).", "HSE06 single point with band energies (8 atoms, 5×5×5 k-mesh, bands at 3 k-points): 23 s on 16 vCPUs (AMD EPYC).", "HSE06 single point, 3 runs (cell with vacuum): from 41 s (24 atoms, 9 k-points) to 1.9 min (48 atoms, 3 k-points) on 16 vCPUs (AMD EPYC), summing to 3.7 min.", "Together these used 8.0 vCPU-hours.", "These runs were for 4 cuts of its faces together."]}}